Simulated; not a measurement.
{"formula": "Bi5Fe2O12", "space_group": "C2/m", "property": "band gap", "method": {"name": "HSE06, without phonons or spin–orbit coupling", "program": "dft", "known_error": "In our tests on 44 magnetic insulators of 3d metals, HSE06 missed the measured gap, mostly an edge of absorption, by 0.7 eV on average, and was usually too wide."}, "notes": ["Whether the gap is direct is judged in the zone of the magnetic cell, which is 4 times as large as the crystal's primitive cell and folds its bands.", "Spin–orbit coupling, which is left out, may narrow or close this gap.", "In our tests on 266 insulators with bismuth, it took 0.45 eV off the gap in the median, and up to 1.7.", "HSE06 can hold up moments and open a false gap in a compound that is really a metal, as many with one d electron or a mixed valence are.", "HSE06 with spin–orbit coupling isn't set up here for magnets.", "The remaining notes are on the crystal's structure and ground state.", "The ground state's band edges weren't searched for again with spin–orbit coupling, so its gap with that may be too wide. The ground state's two gaps alone don't show whether spin–orbit coupling has inverted the bands.", "r²SCAN+U can choose the wrong magnetic order, or give one to a crystal that really has none."], "caution": "The crystal's structure or ground state is in some doubt; see the notes after the results.", "values": {"band_gap_eV": 0.62, "gap_type": "indirect, but nearly direct", "least_direct_gap_eV": 0.65, "band_gap_with_spin_orbit_eV": null, "sizes_of_the_largest_moments_within_atomic_spheres_μB": {"Fe": 4, "O": 0.2, "Bi": 0.1}}, "structure": {"cell": {"a": 12.532, "b": 6.088, "c": 7.127, "beta": 107.95}, "sites": [["Bi", "2a", 0, 0, 0], ["Bi", "4i", 0.3166, 0, 0.6623], ["Bi", "4i", 0.3124, 0, 0.1508], ["Fe", "4h", 0, 0.2348, 0.5], ["O", "4i", -0.0008, 0, 0.3053], ["O", "4i", 0.5007, 0, 0.6867], ["O", "8j", 0.1325, 0.235, 0.0721], ["O", "8j", 0.1665, 0.2698, 0.5896]], "relaxed_in": "r²SCAN+U (U = 2.5 eV on Fe)", "starting_structure": "a calculated one from the Alexandria database"}, "ground_state": {"method": "r²SCAN+U", "program": "dft", "energy_above_hull_meV_per_atom": 55, "band_gap_eV": 0.12, "band_gap_with_spin_orbit_eV": 0.13, "magnetic_order": "antiferromagnetic"}, "notes_on_the_results": {"notes": ["The remaining notes are on the crystal's structure and ground state.", "In its magnetic order, a distortion shifts atoms by up to 0.06 Å, which is averaged out in the structure that is given."]}, "run_times": {"this_property": ["HSE06 single point with band energies, 3 runs (76 atoms, 4 k-points, spin-polarised): from 16 min (bands at 3 k-points) to 29 min (bands at 5 k-points) on 32 vCPUs, summing to 68 min.", "PBEsol+U single point, 2 runs (76 atoms, 4 k-points, spin-polarised): 63 to 93 s each on 4 vCPUs (AMD EPYC).", "PBEsol+U search for the lowest filling of the orbitals (76 atoms, 4 k-points, spin-polarised, light settings): 4.9 min on 4 vCPUs (AMD EPYC).", "Together these used 37 vCPU-hours."]}}